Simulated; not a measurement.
{"formula": "CsCaVS4", "space_group": "P2_1/m", "property": "band gap", "method": {"name": "HSE06, without phonons or spin–orbit coupling, but for the values that name the coupling", "program": "dft", "known_error": "We have no test on such crystals, and in our tests on other compounds of early transition metals HSE06 was usually wider than the measured gap, mostly an edge of absorption, by 0.4 to 1.0 eV."}, "notes": ["HSE06's band edges were sought on its k-mesh, at points where the ground state's bands lie at or near their edges, and where its own levels pointed to a narrower gap. So a place that symmetry doesn't fix is usually taken from those bands, and is only rough.", "Coordinates of k are in the reciprocal axes of the conventional cell."], "values": {"band_gap_eV": 2.37, "gap_type": "indirect", "valence_top_at": "near k = (0.35, 0, −0.66)", "conduction_bottom_at": "Γ", "least_direct_gap_eV": 2.48, "least_direct_gap_at": "near k = (0.15, 0, −0.1)", "band_gap_with_spin_orbit_eV": 2.37}, "structure": {"cell": {"a": 6.415, "b": 6.745, "c": 9.404, "beta": 109.28}, "sites": [["Cs", "2e", 0.2219, 0.25, 0.4329], ["Ca", "2e", 0.2744, 0.25, 0.9591], ["V", "2e", 0.7034, 0.25, 0.8297], ["S", "2e", 0.904, 0.25, 0.0595], ["S", "2e", 0.9018, 0.25, 0.686], ["S", "4f", 0.5139, 0.498, 0.2104]], "relaxed_in": "r²SCAN+rVV10", "starting_structure": "a calculated one from the Alexandria database"}, "ground_state": {"method": "r²SCAN+rVV10", "program": "dft", "energy_above_hull_meV_per_atom": 0, "band_gap_eV": 1.63, "magnetic_order": "none"}, "notes_on_the_results": {"notes": ["Spin–orbit coupling doesn't change the gap in r²SCAN on this structure, and so is taken not to change HSE06's."]}, "run_times": {"this_property": ["HSE06 single point with band energies (14 atoms, 24 k-points, bands at 7 k-points): 25 s on 16 vCPUs (AMD EPYC).", "r²SCAN single point, 2 runs (14 atoms): 7 s (24 k-points) and 23 s (96 k-points) on 4 vCPUs.", "r²SCAN single point with band energies, 3 runs (14 atoms, 24 k-points): from 7 s (bands at 40 k-points) to 12 s (bands at 85 k-points) on 16 vCPUs (AMD EPYC), summing to 30 s.", "r²SCAN+SOC single point with band energies (14 atoms, 24 k-points, with a search for the band edges over many further k-points): 18 s on 16 vCPUs (AMD EPYC).", "Together these used 21 vCPU-minutes.", "Of these, the runs added for a study of the band edges with spin–orbit coupling (methods run: r²SCAN, r²SCAN+SOC) used 15 vCPU-minutes.", "A calculation may also rest on runs that weren't added for it."]}}